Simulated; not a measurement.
{"formula": "Ba3P3N7", "space_group": "P2/c", "property": "surface energy and band edges", "of": {"face": "(0 0 1)", "termination": "Ba, with PN at 0.22 Å beneath it as cut"}, "method": {"name": "r²SCAN on a slab, with HSE06 for the band edges that are marked so", "program": "dft", "known_error": "In our tests on ten faces, ionisation energies were on average 0.4 eV off in HSE06 and 0.8 in r²SCAN, and up to 1.1 and 1.7 too low (MgO), and seven faces' affinities 0.3 and 0.4 eV off on average, and up to 0.9 and 1.2; the surface energy is untested."}, "notes": ["The band edges are the crystal's own, and leave out the face's states in the gap.", "The cut breaks 21.4 Ba–N (2.87 to 3.22 Å), 3.6 Ba–P (3.18 Å) and 3.6 P–N (1.69 Å) bonds per nm², for the two new faces together.", "The slab is bare and stoichiometric. A learned potential (PET-OMat) chose its cut and starting positions, from which r²SCAN relaxed it, with its middle held. A reconstruction may have been missed.", "The remaining notes are on the crystal's structure and ground state.", "The gap in r²SCAN is typically 20 to 30% too narrow, by our tests."], "caution": "Some of these results are doubtful; see the notes after them.", "structure": {"cell": {"a": 7.162, "b": 7.83, "c": 7.214, "beta": 104.29}, "sites": [["Ba", "2e", 0, 0.0386, 0.25], ["Ba", "4g", 0.2387, 0.394, 0.9589], ["P", "2f", 0.5, 0.1202, 0.25], ["P", "4g", 0.3332, 0.2017, 0.577], ["N", "2f", 0.5, 0.7082, 0.25], ["N", "4g", 0.1244, 0.2772, 0.5696], ["N", "4g", 0.3342, 0.0075, 0.1059], ["N", "4g", 0.3899, 0.2509, 0.3693]], "relaxed_in": "r²SCAN", "starting_structure": "a guess, made by putting other elements into another crystal's structure, and relaxing or resizing it with learned potentials", "slab": {"atoms": 78, "thickness_A": 21.0, "surface_cell": {"a": 7.16, "b": 7.83, "gamma": 90.0}}}, "values": {"surface_energy_J_per_m2": 1.08, "ionisation_energy_eV": 3.4, "electron_affinity_eV": 0.28, "ionisation_energy_hse06_eV": 3.89, "electron_affinity_hse06_eV": -0.03, "gap_at_face_eV": 2.41, "empty_surface_states_below_conduction_bottom_eV": 0.72, "tensile_surface_stress_averaged_over_directions_N_per_m": 1.3, "outer_atoms_move_out_from_slab_middle_A": {"Ba": -0.12}}, "ground_state": {"method": "r²SCAN", "program": "dft", "energy_above_hull_meV_per_atom": 0, "magnetic_order": "none"}, "notes_on_the_results": {"notes": ["The lowest of the face's empty states lies only 1.00 eV under the vacuum level, and so may reach well outside the face.", "The surface stress isn't converged with thickness: a thinner slab gives 1.1 N/m."]}, "run_times": {"this_property": ["The learned potential PET-OMat, first guess at the structure, which DFT may not use (26 atoms): 12 s on 4 vCPUs (Intel Xeon).", "The learned potential PET-OMat, screening and relaxations of candidate slabs, 3 runs (at most 128 atoms): from 3.0 min (1 face) to 8.1 min (12 faces) on 16 vCPUs (Intel Xeon), summing to 14 min.", "r²SCAN relaxation in a fixed cell, 6 runs (9 k-points, cell with vacuum): from 18 s (78 atoms, 3 steps) to 47 s (52 atoms, 16 steps) on 16 vCPUs, summing to 2.9 min.", "r²SCAN single point, 8 runs (cell with vacuum): from 6 s (52 atoms, 9 k-points) to 19 s (78 atoms, 9 k-points) on 16 vCPUs, summing to 86 s.", "r²SCAN single point, 4 runs: from 11 s (26 atoms, 36 k-points) to 34 s (52 atoms, 4 k-points, cell with vacuum) on 4 vCPUs (Intel Xeon), summing to 92 s.", "r²SCAN single point with band energies, 3 runs (78 atoms, 9 k-points, bands at 20 k-points, cell with vacuum): 28 to 68 s each on 16 vCPUs, summing to 2.7 min.", "r²SCAN single point with band energies, 2 runs (26 atoms, bands at 1 k-point): 18 s (20 k-points) and 19 s (3×3×3 k-mesh) on 4 vCPUs (Intel Xeon).", "HSE06 single point with band energies (26 atoms, 20 k-points, bands at 6 k-points): 13 s on 16 vCPUs (AMD EPYC).", "HSE06 single point, 3 runs (52 atoms, 4 k-points, cell with vacuum): 25 to 71 s each on 16 vCPUs, summing to 2.3 min.", "Together these used 6.5 vCPU-hours.", "These runs were for 3 cuts of its faces together."]}}